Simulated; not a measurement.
{"formula": "TiNbCP", "space_group": "P-3m1", "property": "relaxed structure and formation energy", "method": {"name": "r²SCAN", "program": "dft", "known_error": "On compounds other than oxides and halides in our tests, it missed measured formation enthalpies by 0.06 eV per atom and volumes by 1.6% on average. Its competing phases and elements may have used any of our builds. Put on one zero, their energies agreed within 0.13 meV per atom in nine of ten, but about one magnetic run in fifty ended in another state."}, "notes": ["A learned potential took the relaxation's first steps, and DFT finished it. No distortion of lower symmetry was looked for, except any that an order of spins or orbitals brings, so the crystal may be unstable against one.", "The hull is built from a list of measured and predicted phases of these elements, in the same method. Most of those were relaxed by a learned potential and then loosely by DFT, which in a few left the potential's cell as it was.", "In our tests the cohesive energies of 22 transition metals missed by 0.4 eV per atom on average, and a compound carries its elements' errors in proportion.", "The states at the Fermi level are averaged over about 0.1 eV.", "A label such as C1 counts that element's sites, in the structure's order.", "The formation energy is relative to ω-Ti (lower in r²SCAN than its usual form), bcc Nb, graphite and black P (measured enthalpies usually start from red P or else from white P, which lies higher).", "Our list of phases has no other structure of this formula, so none was compared."], "structure": {"cell": {"a": 3.251, "c": 11.479}, "sites": [["Ti", "2d", "1/3", "2/3", 0.0992], ["Nb", "2d", "1/3", "2/3", 0.3977], ["C", "1a", 0, 0, 0], ["C", "1b", 0, 0, 0.5], ["P", "2d", "1/3", "2/3", 0.7546]], "relaxed_in": "r²SCAN", "before_relaxation": {"source": "a calculated one from the Open Quantum Materials Database", "space_group": "P-3m1", "cell": {"a": 3.249, "c": 11.552}, "sites": [["Ti", "2d", "1/3", "2/3", 0.0984], ["Nb", "2d", "1/3", "2/3", 0.3969], ["C", "1a", 0, 0, 0], ["C", "1b", 0, 0, 0.5], ["P", "2d", "1/3", "2/3", 0.7554]]}}, "values": {"formation_energy_eV_per_atom": -1.033, "energy_above_hull_meV_per_atom": 13, "cohesive_energy_eV_per_atom": 6.56, "band_gap_eV": 0.0, "states_at_fermi_level_per_eV_per_atom": 0.21, "unenhanced_sommerfeld_coefficient_mJ_per_K2_per_mol_of_atoms": 0.5, "density_g_per_cm3": 5.81, "volume_Å3_per_atom": 13.13, "magnetic_order": "none", "dimensions_of_bonding": 3, "is_polar": false, "nearest_neighbours_Å": {"Ti–C": 2.2, "Nb–C": 2.21, "Ti–P": 2.52}, "neighbours": {"Ti": "3 C at 2.20 Å, 3 P at 2.52 Å, 9 Ti (3 at 2.95 and 6 at 3.25 Å) and 1 Nb at 3.43 Å [TiC₃P₃ octahedron, angles 80 to 96°]", "Nb": "3 C at 2.21 Å, 3 P at 2.56 Å, 9 Nb (3 at 3.01 and 6 at 3.25 Å) and 1 Ti at 3.43 Å [NbC₃P₃ octahedron, angles 79 to 94°]", "C1": "6 Ti at 2.20 Å", "C2": "6 Nb at 2.21 Å", "P": "3 Ti at 2.52 Å and 3 Nb at 2.56 Å"}, "lowest_mixture_of_other_formulas": [{"formula": "Ti5NbC6", "space_group": "C2/m", "share_of_atoms": 0.5, "formation_energy_eV_per_atom": -0.95, "structure_is_from": "Alexandria"}, {"formula": "NbP", "space_group": "I4_1md", "share_of_atoms": 0.417, "formation_energy_eV_per_atom": -1.107, "structure_is_from": "the Materials Project"}, {"formula": "TiP", "space_group": "P6_3/mmc", "share_of_atoms": 0.083, "formation_energy_eV_per_atom": -1.314, "structure_is_from": "the Materials Project"}], "energy_above_that_mixture_meV_per_atom": 13}, "notes_on_the_results": {"notes": ["Through its 3 C and 3 P, Ti shares a face with 1 Nb, edges with 9 Ti, and corners with 3 Ti (Ti–C–Ti 180°) and 6 Nb. Through its 3 C and 3 P, Nb shares a face with 1 Ti, edges with 9 Nb, and corners with 6 Ti and 3 Nb (Nb–C–Nb 180°).", "No lower state came from starting with parallel spins.", "Its electrons could fill whole bands, but these overlap the next by at least 0.71 eV."]}, "run_times": {"relaxation_and_ground_state": ["The learned potential PET-MAD, first guess at the structure, which DFT may not use (8 atoms): 15 s on 4 vCPUs (AMD EPYC).", "r²SCAN single point, 5 runs (8 atoms): from 5 s (98 k-points, spin-polarised) to 17 s (972 k-points) on 4 vCPUs (Intel Xeon), summing to 52 s.", "r²SCAN relaxation (8 atoms, 450 k-points, 5 steps): 7 s on 16 vCPUs (Intel Xeon).", "r²SCAN single point with band energies, 2 runs (8 atoms, 576 k-points): 7 s (bands at 230 k-points) and 13 s (bands at 833 k-points) on 16 vCPUs (Intel Xeon).", "r²SCAN single point with band energies, 2 runs (8 atoms, 576 k-points): 11 s (bands at 42 k-points) and 14 s (bands at 77 k-points) on 4 vCPUs (Intel Xeon).", "Together these used 13 vCPU-minutes."]}}